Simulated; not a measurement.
{"formula": "PdGe2Te4", "space_group": "R-3m", "property": "relaxed structure and formation energy", "method": {"name": "r²SCAN+rVV10", "program": "dft", "known_error": "On layered crystals in our tests, it missed measured formation enthalpies by 0.08 eV per atom and volumes by 1.9% on average. Its competing phases and elements may have used one too. Put on one zero, their energies agreed within 0.13 meV per atom in nine of ten, but about one magnetic run in fifty ended in another state."}, "notes": ["A learned potential took the relaxation's first steps, and DFT finished it. No distortion of lower symmetry was looked for, except any that an order of spins or orbitals brings, so the crystal may be unstable against one.", "The values with spin–orbit coupling rest on a further run, with no atom moved. All the others leave it out.", "The hull is built from a list of measured and predicted phases of these elements, in the same method. Most of those were relaxed by a learned potential and then loosely by DFT, which in a few left the potential's cell as it was.", "In our tests the cohesive energies of 22 transition metals missed by 0.4 eV per atom on average, and a compound carries its elements' errors in proportion.", "The states at the Fermi level are averaged over about 0.1 eV.", "A label such as Te1 counts that element's sites, in the structure's order.", "The formation energy is relative to fcc Pd (ferromagnetic in r²SCAN+rVV10, unlike the real metal; the moments lower that metal by about 10 meV per Pd atom), diamond Ge and trigonal Te.", "Our list of phases has no other structure of this formula, so none was compared."], "structure": {"cell": {"a": 4.035, "c": 39.553}, "sites": [["Pd", "3a", 0, 0, 0], ["Ge", "6c", 0, 0, 0.2456], ["Te", "6c", 0, 0, 0.125], ["Te", "6c", 0, 0, 0.3686]], "relaxed_in": "r²SCAN+rVV10", "before_relaxation": {"source": "a guess, made by putting other elements into another crystal's structure, and relaxing or resizing it with learned potentials", "space_group": "R-3m", "cell": {"a": 4.021, "c": 41.853}, "sites": [["Pd", "3a", 0, 0, 0], ["Ge", "6c", 0, 0, 0.2461], ["Te", "6c", 0, 0, 0.1227], ["Te", "6c", 0, 0, 0.3671]]}}, "values": {"formation_energy_eV_per_atom": -0.179, "energy_above_hull_meV_per_atom": 10, "cohesive_energy_eV_per_atom": 3.4, "band_gap_eV": 0.0, "states_at_fermi_level_per_eV_per_atom": 0.43, "unenhanced_sommerfeld_coefficient_mJ_per_K2_per_mol_of_atoms": 1.02, "density_g_per_cm3": 6.81, "volume_Å3_per_atom": 26.55, "magnetic_order": "none", "formation_energy_with_spin_orbit_eV_per_atom": -0.174, "band_gap_with_spin_orbit_eV": 0.0, "states_at_fermi_level_with_spin_orbit_per_eV_per_atom": 0.45, "dimensions_of_bonding": 2, "is_polar": false, "nearest_neighbours_Å": {"Pd–Te": 2.72, "Ge–Te": 2.76}, "neighbours": {"Pd": "6 Te at 2.72 Å [PdTe₆ octahedron, angles 84 to 96°]", "Ge": "6 Te (3 at 2.76 and 3 at 3.12 Å)", "Te1": "3 Ge at 2.76 Å", "Te2": "3 Pd at 2.72 Å and 3 Ge at 3.12 Å"}, "lowest_mixture_of_other_formulas": [{"formula": "GeTe", "space_group": "R-3m", "share_of_atoms": 0.571, "formation_energy_eV_per_atom": -0.069, "structure_is_from": "Alexandria"}, {"formula": "PdTe2", "space_group": "P-3m1", "share_of_atoms": 0.429, "formation_energy_eV_per_atom": -0.349, "structure_is_from": "the Materials Project"}], "energy_above_that_mixture_meV_per_atom": 10}, "notes_on_the_results": {"notes": ["Through its 6 Te, Pd shares edges with 6 Pd and 6 Ge, and corners with 6 Ge. Through its 6 Te, Ge shares edges with 3 Pd and 6 Ge, and corners with 3 Pd.", "The strongest bonds, judged by their lengths, form layers, and the shortest contact between those is Te–Te at 4.04 Å.", "No lower state came from starting with parallel or opposed spins."]}, "run_times": {"relaxation_and_ground_state": ["The learned potential PET-MAD, first guess at the structure, which DFT may not use (7 atoms): 9 s on 4 vCPUs (Intel Xeon).", "r²SCAN+rVV10 single point, 6 runs (7 atoms): from 8 s (196 k-points, light settings) to 17 s (196 k-points, spin-polarised, light settings) on 4 vCPUs (AMD EPYC), summing to 74 s.", "r²SCAN+rVV10 single point, 3 runs (14 atoms, spin-polarised, light settings): from 8 s to 11 s (both of those: 100 k-points) on 16 vCPUs (AMD EPYC), summing to 28 s.", "r²SCAN+rVV10 relaxation, 2 runs (7 atoms): 11 s (200 k-points, 7 steps) and 11 s (432 k-points, 5 steps) on 16 vCPUs (AMD EPYC).", "r²SCAN+rVV10 single point with band energies (7 atoms, 256 k-points, bands at 111 k-points): 7 s on 16 vCPUs (AMD EPYC).", "r²SCAN+rVV10 single point with density of states (7 atoms, 98 k-points, 784-point k-mesh for the density of states): 17 s on 4 vCPUs (AMD EPYC).", "r²SCAN+rVV10+SOC single point with density of states (7 atoms, 98 k-points, 784-point k-mesh for the density of states): 16 s on 16 vCPUs (AMD EPYC).", "Together these used 26 vCPU-minutes."]}}